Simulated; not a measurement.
{"formula": "Sr12Ag6In", "space_group": "Im-3", "property": "electric field gradients and quadrupole couplings", "method": {"name": "r²SCAN", "program": "dft", "known_error": "In our tests on 74 crystals, 83 quadrupole couplings of various elements lay typically 10% from the measured ones, and within 25% four times in five, though small ones can be far off."}, "notes": ["The gradients are for atoms at rest. Vzz is the tensor's principal value of largest size. A coupling is the size of eQVzz/h, for the isotope's tabulated quadrupole moment Q (Stone, IAEA, INDC(NDS)-0833, 2021).", "Spin–orbit coupling is left out, which can move the gradients at and beside In. In our tests it moved some heavy elements' by next to nothing, and Bi's in Bi₂Se₃ by over half."], "caution": "Some of these results are doubtful; see the notes after them.", "values": {"sites": {"Sr": {"Vzz_1e21_V_per_m2": 2.32, "asymmetry": 0.93, "Vzz_axis": "along ⟨100⟩", "isotope": "87Sr", "quadrupole_coupling_size_MHz": 17.1, "highest_NQR_line_MHz": 2.64}, "Ag": {"Vzz_1e21_V_per_m2": 7.03, "asymmetry": 0.19}, "In": {"Vzz_1e21_V_per_m2": 0.0}}}, "structure": {"cell": {"a": 11.244}, "sites": [["Sr", "24g", 0, 0.1811, 0.2955], ["Ag", "12e", 0.1232, 0, 0.5], ["In", "2a", 0, 0, 0]], "relaxed_in": "r²SCAN", "starting_structure": "a calculated one from the Alexandria database"}, "ground_state": {"method": "r²SCAN", "program": "dft", "energy_above_hull_meV_per_atom": 39, "magnetic_order": "none"}, "notes_on_the_results": {"notes": ["At Ag, a coarser mesh of k-points may change the gradient by up to a quarter, or by 0.04 × 10²¹ V/m² where it is small.", "Where the asymmetry is near 1, Vzz's sign and axis say little."]}, "run_times": {"this_property": ["r²SCAN single point with electric field gradients (19 atoms, 256 k-points): 8 s on 16 vCPUs (AMD EPYC).", "r²SCAN single point with electric field gradients (19 atoms, 5×5×5 k-mesh): 25 s on 4 vCPUs (Intel Xeon).", "Together these used 3.8 vCPU-minutes."]}}